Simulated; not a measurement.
{"formula": "NaTa(BO3)2", "space_group": "R-3", "property": "effective masses", "method": {"name": "r²SCAN without spin–orbit coupling or phonons, as the bare bands' conductivity masses, averaged over each edge's carriers at 300 K", "program": "The DFT code and BoltzTraP2 26.3.1", "known_error": "In our tests against HSE06 with spin–orbit coupling, r²SCAN's mean masses were 8% off for the electrons of 12 semiconductors and 13% off for the holes of nine, which were mostly too light."}, "notes": ["A carrier's mass is the harmonic mean over directions.", "The distance to the next band is the least at one k-point, among the states within 0.1 eV of the edge.", "Spin–orbit coupling on its heavy atoms can change the masses markedly.", "Values are capped at 50 mₑ. A heavier mass is only rough, and the interpolation's noise can make it far too light.", "Coordinates of k are in the reciprocal axes of the conventional cell.", "The remaining notes are on the crystal's structure and ground state.", "In a wide-gap oxide of Ti, V, Nb, Ta, Mo or W, the gap in r²SCAN is typically 0 to 15% below the measured edge of absorption, by our tests."], "values": {"electron_mass_mₑ": 1.4, "electron_masses_by_direction_mₑ": {"in the ab plane": 1.0, "along c": 4.6}, "electron_density_of_states_mass_mₑ": 1.5, "effective_density_of_conduction_states_at_300_K_per_cm3": 4.8e+19, "conduction_bottom_at": "zone-boundary point k = (0, 0, 1.5)", "distance_to_the_next_conduction_band_eV": 0.37, "hole_mass_mₑ": 2.3, "hole_masses_by_direction_mₑ": {"in the ab plane": 1.6, "along c": "over 50"}, "hole_density_of_states_mass_mₑ": 8.9, "effective_density_of_valence_states_at_300_K_per_cm3": 6.7e+20, "valence_top_at": "zone-boundary point k = (0.5, 0, 0.5)", "distance_to_the_next_valence_band_eV": 0.21}, "structure": {"cell": {"a": 4.904, "c": 15.744}, "sites": [["Na", "3a", 0, 0, 0], ["Ta", "3b", 0, 0, 0.5], ["B", "6c", 0, 0, 0.2399], ["O", "18f", 0.0295, 0.4198, 0.9065]], "relaxed_in": "r²SCAN", "starting_structure": "a calculated one from the Alexandria database"}, "ground_state": {"method": "r²SCAN", "program": "dft", "energy_above_hull_meV_per_atom": 20, "magnetic_order": "none"}, "notes_on_the_results": {"notes": ["Holes, whose edge lies at the zone-boundary point k = (0.5, 0, 0.5): 1.56 mₑ in the ab plane and 150 along c, with a harmonic mean of 2.33. Their density-of-states mass, with all bands and valleys, is 8.95 mₑ. At the edge's own wavevector, the next band lies 0.44 eV lower. Among the states within 0.1 eV of the edge, that vertical distance falls to about 0.21 eV."]}, "run_times": {"this_property": ["r²SCAN single point with band energies (10 atoms, 98 k-points, bands at 114 k-points): 11 s on 4 vCPUs (Intel Xeon).", "r²SCAN single point with band energies, 4 runs (10 atoms, 98 k-points): from 4 s (bands at 287 k-points) to 10 s (bands at 270 k-points) on 16 vCPUs, summing to 23 s.", "BoltzTraP2, band interpolation and Boltzmann transport (10 atoms, 7 bands, 631 irreducible k-points): 9 s on 4 vCPUs (AMD EPYC).", "Together these used 7.5 vCPU-minutes."]}}